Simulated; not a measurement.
{"formula": "TaRhGe", "space_group": "Pnma", "property": "plasma frequency and Fermi velocity", "method": {"name": "r²SCAN", "program": "The DFT code and BoltzTraP2 26.3.1", "known_error": "In our tests on 28 metals, its plasma frequencies missed the measured ones by 13% in the median and were mostly too high, most of all in the magnets Fe and FeSn, at 1.7 and 2.6 times the measured."}, "notes": ["BoltzTraP2 interpolated the bands from 495 irreducible k-points. The sums over the Fermi surface are at 300 K, without spin–orbit coupling. The plasma frequency is Drude's, unscreened. All electrons are taken to have one mean free path λ, which isn't calculated. Correlations that make electrons heavier are left out.", "The remaining notes are on the crystal's structure and ground state.", "A real form can lie above another if it is made at high pressure or temperature. DFT can also misrank two forms, as r²SCAN puts rutile above anatase, and hcp Co above bcc."], "caution": "Some of these results are doubtful; see the notes after them.", "values": {"plasma_frequency_eV": 1.49, "rms_fermi_velocity_1e5_m_per_s": 2.72, "resistivity_times_mean_free_path_1e-16_ohm_m2": 64.7, "lowest_plasma_frequency_eV": 1.33, "highest_plasma_frequency_eV": 1.66, "resistivity_times_mean_free_path_along_best_axis_1e-16_ohm_m2": 54.8, "resistivity_times_mean_free_path_along_worst_axis_1e-16_ohm_m2": 78.8}, "structure": {"cell": {"a": 6.432, "b": 3.827, "c": 7.426}, "sites": [["Ta", "4c", 0.0279, 0.25, 0.1777], ["Rh", "4c", 0.1436, 0.25, 0.5632], ["Ge", "4c", 0.26, 0.25, 0.8759]], "relaxed_in": "r²SCAN", "starting_structure": "a calculated one from the Materials Project"}, "ground_state": {"method": "r²SCAN", "program": "dft", "energy_above_hull_meV_per_atom": 27, "magnetic_order": "none"}, "notes_on_the_results": {"notes": ["The plasma frequency is 1.66 eV along b, 1.46 along a and 1.33 along c, with a root mean square of 1.49.", "The resistivity times λ is 54.8 × 10⁻¹⁶ Ω m² along b, 64.7 along a and 78.8 along c, with a harmonic mean of 64.7.", "In this method it has few carriers, whose number rests on a slight overlap of the bands, so these figures are only rough.", "The remaining notes are on the crystal's structure and ground state.", "The crystal lies 27 meV per atom above another structure of this formula, one built by analogy with a form of TaRhSn, in space group F-43m."]}, "run_times": {"this_property": ["r²SCAN single point with band energies, 5 runs (12 atoms, 240 k-points): from 10 s (bands at 320 k-points) to 20 s (bands at 495 k-points) on 16 vCPUs (AMD EPYC), summing to 71 s.", "BoltzTraP2, band interpolation and Boltzmann transport, 3 runs (12 atoms, 6 bands): from 3 s (84 irreducible k-points) to 6 s (495 irreducible k-points) on 4 vCPUs (AMD EPYC), summing to 13 s.", "Together these used 20 vCPU-minutes."]}}